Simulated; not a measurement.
{"formula": "LiCe5S8", "space_group": "I-4", "property": "band gap", "method": {"name": "HSE06, without phonons or spin–orbit coupling", "program": "dft", "known_error": "We have no test on such magnets, and in our tests on 44 magnetic insulators of 3d metals HSE06 missed the measured gap by 0.7 eV on average."}, "notes": ["The remaining notes are on the crystal's structure and ground state.", "r²SCAN leaves the 4f electron of trivalent Ce at the Fermi level, which can make an insulator a metal. A partly filled 4f shell has several states in r²SCAN, and a calculation can end in one that is up to 0.1 eV per atom above the lowest.", "r²SCAN can choose the wrong magnetic order, or give one to a crystal that really has none."], "caution": "Some of these results are doubtful; see the notes after them.", "structure": {"cell": {"a": 8.596, "c": 8.683}, "sites": [["Li", "2a", 0, 0, 0], ["Ce", "2c", 0, 0.5, 0.25], ["Ce", "8g", 0.1301, 0.2521, 0.6302], ["S", "8g", 0.0691, 0.3182, 0.9517], ["S", "8g", 0.075, 0.1819, 0.314]], "relaxed_in": "r²SCAN", "starting_structure": "a calculated one, made by putting other elements into a structure from the Materials Project or the Crystallography Open Database and relaxing it with the learned potential PET-OMat"}, "values": {"band_gap_eV": 2.77, "gap_type": "direct", "valence_top_at": "Γ", "conduction_bottom_at": "Γ", "least_direct_gap_eV": 2.77}, "ground_state": {"method": "r²SCAN", "program": "dft", "energy_above_hull_meV_per_atom": 15, "band_gap_eV": 0.74, "magnetic_order": "ferromagnetic", "kind_of_order_is_decided_in_this_method": false}, "notes_on_the_results": {"notes": ["Both edges belong to the majority spin.", "HSE06's state is the lower of two that were found with the d or f orbitals filled differently, by 82 meV per atom.", "The remaining notes are on the crystal's structure and ground state.", "The magnetic order is undecided, since the lowest states are too close to rank with confidence.", "The magnetic order is in doubt, since the runs that ranked the orders may have filled the orbitals differently."]}, "run_times": {"this_property": ["HSE06 single point with band energies, 2 runs (14 atoms, 3×3×3 k-mesh, bands at 8 k-points, spin-polarised): 9.9 to 20 min each on 16 vCPUs (Intel Xeon).", "PBEsol+U single point, with its SCF unconverged, 2 runs (14 atoms, 2×2×2 k-mesh, spin-polarised): 4.8 to 6.2 min each on 4 vCPUs (Intel Xeon).", "PBEsol+U single point, 4 runs (14 atoms, 2×2×2 k-mesh, spin-polarised): 19 s to 8.4 min each on 4 vCPUs (Intel Xeon), summing to 21 min.", "PBEsol+U search for the lowest filling of the orbitals (14 atoms, 2×2×2 k-mesh, spin-polarised, light settings): 2.6 min on 4 vCPUs (Intel Xeon).", "Together these used 10 vCPU-hours."]}}